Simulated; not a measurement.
{"step": "CH3CNC* → CH2CNC* + H*", "face": "Ru(0001)", "about": "Part of a network of reactions for the thermal atomic layer deposition of Ru on itself. The slab was cut from the crystal at rev-vdW-DF2's lattice (a = 2.711, c = 4.276 Å), and is 6.4 Å thick, with its lowest 50% of atoms held. In rev-vdW-DF2's tests of this slab with Cl, CO and an adatom, a finer k-mesh than the energies' moved an energy of adsorption by up to 0.01 eV (0.5%), a wider cell (where the site was the same) by 0.01 eV (0.6%), and more held layers by 0.07 eV (3.3%), where the percentages are of those energies' mean size.", "method": "Plane-wave PAW DFT in our DFT code. rev-vdW-DF2 made the structures and vibrations, from starts that learned potentials proposed, and r²SCAN+rVV10, optB88-vdW and RPBE are single points on those structures. optB88-vdW is close kin to rev-vdW-DF2, so their agreement shows little, and RPBE has no dispersion, so it binds large fragments too weakly. A star marks what is adsorbed. Each fragment is alone in its cell on a clean face, where a film that grows is crowded and rough. Energies are electronic, with no zero-point energy unless they say so. The slab is Ru64, with its lowest 32 atoms held, in a cell of 1.02 nm² by 22.5 Å, with a dipole correction. Its k-mesh is 2×2 shifted for structures and 3×3 shifted for energies, which are extrapolated from a Gaussian smearing of 0.2 eV. Each energy had a search for lower electronic states. rev-vdW-DF2's also tested for a magnet, and the other methods have spin only where it found one. Wavenumbers are with the slab held still, so by the reduced mass the stretch of a bond to one of its atoms is too low, by up to about half where that atom is much the lighter. Reactants and products are each at their lowest found, and apart, from runs that aren't among those timed here. Atoms count as bonded within 1.22 times the sum of their covalent radii plus 0.1 Å, and hollows of different stacking aren't told apart.", "search": "The learned potential PET-MAD began 18 scans and 40 guesses with the bonds half made, and refined the lowest, which it also tried at 24 other places. Another learned potential climbed from 32 copies of the lowest tops. DFT tried 1 of the lowest paths, and a lower one may exist. Moves between sites and conformers are taken to be faster than the step. One calculator jumped between all these structures, which is the likely cause of any warning on its trajectory's energy.", "known_errors": ["Against 15 barriers of small molecules on Ru, Rh, Ir and NiAl, derived from measurements (three are those of functionals that match molecular beams, one of them RPBE), the mean absolute error was 0.41 eV (46% of the mean size) in rev-vdW-DF2, 0.50 (55%) in r²SCAN+rVV10, 0.35 (39%) in optB88-vdW and 0.16 (18%) in RPBE. On average rev-vdW-DF2 put the 7 from the gas 0.56 eV (77%) too low, the 5 splittings on the surface 0.29 eV (31%) too low and the 3 recombinations 0.28 eV (22%) too high. In rev-vdW-DF2, 29 differences between them of over 0.2 eV (0.87 on average) were 58% off, and 86% had the right sign. So rev-vdW-DF2 missed our pass mark (0.2 eV and 25%, with differences under 50% off and 85% right in sign). RPBE met it. Trends between faces are barely tested. No measured case had a halogen, a precursor or a large ligand, or was on Mo or a silicide.", "A random 162 steps were searched again on PET-MAD alone, about three times as hard and from another seed. In rev-vdW-DF2 its top was over 0.1 eV lower (about 14% of a typical barrier) in 24, and that much higher in 11. Only 10 of the lower ones were converged saddles that lead to the products, and those were at most 0.5 eV lower.", "As a test of the program alone, VASP made r²SCAN+rVV10 single points on the same structures for 1099 steps of smaller fragments without spin. Its barriers differed from our DFT code's by a mean 0.004 eV (0.6% of their mean size), and by at most 0.03."], "outcome": "The top is a saddle that was converged on DFT's forces, with a negative curvature along its mode. DFT relaxations from its two sides gave the structures before and after it. Those could stop at 0.05 eV/Å, so either may be a shelf and no true minimum.", "top_above_the_reactants_eV": {"rev-vdW-DF2": 0.37, "r²SCAN+rVV10": 0.38, "optB88-vdW": 0.45, "RPBE": 0.47, "range": "0.10 eV, 24% of their mean size (0.08 eV without RPBE)"}, "reaction_energy_eV": {"rev-vdW-DF2": -0.24, "r²SCAN+rVV10": -0.26, "optB88-vdW": -0.16, "RPBE": -0.1, "range": "0.16 eV, 84% of their mean size (0.10 eV without RPBE)", "signs": "agree"}, "rates": {"about": "By transition-state theory, at kT/h over the highest in free energy of the top and the two sides, with no tunnelling, diffusion or count of equivalent paths. Where two fragments meet, a constant is per site, and is to be multiplied by both coverages. The adsorbate's atoms vibrate harmonically on a rigid slab, with imaginary modes and those under 50 cm⁻¹ raised to that, which understates the entropy of what is loosely bound.", "°C": [200, 300, 400], "forward": {"rev-vdW-DF2_zero_point_change_to_the_top_eV": -0.13, "rev-vdW-DF2_prefactor_over_the_top_at_300_°C_per_s": "3.2e+12", "log10_rate_constant_per_s": {"rev-vdW-DF2": [9.9, 10.4, 10.7], "r²SCAN+rVV10": [9.8, 10.3, 10.7], "optB88-vdW": [9.0, 9.7, 10.2], "RPBE": [8.9, 9.5, 10.0], "range": [1.0, 0.9, 0.7], "range_without_RPBE": [0.9, 0.7, 0.5]}}, "backward": {"rev-vdW-DF2_zero_point_change_to_the_top_eV": 0.0, "rev-vdW-DF2_prefactor_over_the_top_at_300_°C_per_s": "1.4e+13", "log10_rate_constant_per_s": {"rev-vdW-DF2": [6.7, 7.8, 8.7], "r²SCAN+rVV10": [6.3, 7.5, 8.4], "optB88-vdW": [6.6, 7.8, 8.6], "RPBE": [7.1, 8.2, 9.0], "range": [0.8, 0.7, 0.6], "range_without_RPBE": [0.4, 0.3, 0.3]}}}, "in_rev-vdW-DF2": {"apart": {"CH3CNC*": "C to 3 Ru; N to 1 Ru; C to 2 Ru", "CH2CNC*": "C to 3 Ru; N to 1 Ru; C to 2 Ru; C to 1 Ru", "H*": "H to 3 Ru"}, "along_the_path": {"before": {"eV_against_the_top_on_the_structures_mesh": -0.39, "parting_C4–H6_Å": 1.12, "bonded": "C to 3 Ru; N to 1 Ru; C to 2 Ru"}, "top": {"eV_against_the_top_on_the_structures_mesh": 0.0, "parting_C4–H6_Å": 1.57, "bonded": "C to 3 Ru (×2); N to 1 Ru; C to 1 Ru; H to 1 Ru"}, "after": {"eV_against_the_top_on_the_structures_mesh": -0.58, "parting_C4–H6_Å": 2.58, "bonded": "C to 3 Ru; N to 1 Ru; C to 2 Ru; C to 1 Ru; H to 3 Ru"}}, "at_the_top": {"bonds_to_the_slab_Å": {"C1–Ru(s)": [2.0, 2.05, 2.08], "N2–Ru(s)": [2.17], "C3–Ru(s)": [2.08, 2.26, 2.52], "C4–Ru(s)": [2.28], "H6–Ru(s)": [1.67]}, "own_bonds_Å": {"C1–N2": 1.36, "N2–C3": 1.41, "C3–C4": 1.47, "C4–H5": 1.1, "C4–H7": 1.09}, "bader_charge_e": -0.91, "bader_charges_e": {"C1": -0.0, "N2": -0.98, "C3": 0.1, "C4": -0.11, "H5": 0.06, "H6": -0.03, "H7": 0.06}, "work_function_eV": {"clean": 5.3, "with_it": 5.08}, "d_band_centre_of_the_bonded_atoms_when_clean_eV": -1.46, "largest_move_of_a_slab_atom_Å": 0.14, "wavenumbers_cm-1": "891i 182 220 247 293 380 412 461 494 518 575 806 886 1070 1084 1104 1142 1390 1836 2958 3057", "structure_Å": "C1 0.00 0.00 1.27; N2 -0.24 1.09 2.04; C3 -1.32 1.92 1.66; C4 -1.39 3.24 2.30; H5 -0.59 3.41 3.04; H6 -0.98 4.60 1.64; H7 -2.38 3.52 2.68; Ru(s) -1.33 -0.86 0.04; Ru(s) 1.49 -0.81 0.11; Ru(s) 0.15 1.62 -0.03; Ru(s) -2.61 1.52 0.08; Ru(s) -1.27 3.93 0.14"}}, "run_times": ["a search for a fragment's poses with the learned potential PET-MAD (71 atoms): 161 s on 16 vCPUs (AMD EPYC).", "a search for a step's saddles with the learned potential PET-MAD (71 atoms): 283 s on 16 vCPUs (AMD EPYC).", "rev-vdW-DF2 search for a saddle and its ends in our DFT code, with the learned potential PET-MAD choosing the steps (71 atoms): 250 s on 16 vCPUs (AMD EPYC).", "rev-vdW-DF2 relaxation of a slab in our DFT code (64 atoms): 29 s on 16 vCPUs (AMD EPYC).", "rev-vdW-DF2 single point on a slab in our DFT code, with a search for lower electronic states, 3 runs (64 to 71 atoms): 16 to 310 s each on 16 vCPUs (AMD EPYC).", "r²SCAN+rVV10 single point on a slab in our DFT code, with a search for lower electronic states, 2 runs (64 to 71 atoms): 125 to 130 s each on 16 vCPUs (AMD EPYC).", "optB88-vdW single point on a slab in our DFT code, with a search for lower electronic states, 2 runs (64 to 71 atoms): 32 to 44 s each on 16 vCPUs (AMD EPYC).", "RPBE single point on a slab in our DFT code, with a search for lower electronic states, 2 runs (64 to 71 atoms): 24 to 32 s each on 16 vCPUs (AMD EPYC).", "searches for saddles and their ends with a learned potential, and not DFT (71 atoms): 19 s on one shared H100.", "rev-vdW-DF2 force constants of an adsorbate by finite differences in our DFT code, 2 runs (71 atoms): 198 to 314 s each on 16 vCPUs (AMD EPYC)."]}